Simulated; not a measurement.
{"formula": "MnGa4Al", "space_group": "I4/mcm", "property": "Bader charges", "method": {"name": "r²SCAN, with Bader's analysis of the density", "program": "our DFT code", "known_error": "In our tests on over 100 crystals, our DFT code's and VASP's mean charges of an element differed by 0.01 e in the median, and by about 0.3 e at most, in perchlorates, where our DFT code's match a calculation with all the electrons."}, "notes": ["A Bader charge is not an oxidation state: in a salt it's usually smaller, and in an alloy it also counts how the atoms share the space.", "Our own script averages the atoms' charges, and gives any maximum of the density on a bond between two like atoms of a non-metal or metalloid to those atoms.", "Electrons between the atoms, as in an electride, count as an atom's unless the density has a maximum there.", "The remaining notes are on the crystal's structure and ground state.", "r²SCAN can give a metal moments that are too large, or that the real one lacks, and can choose the wrong order."], "structure": {"cell": {"a": 6.353, "c": 9.857}, "sites": [["Mn", "4a", 0, 0, 0.25], ["Ga", "16l", 0.1581, 0.6581, 0.1418], ["Al", "4c", 0, 0, 0]], "relaxed_in": "r²SCAN", "starting_structure": "a calculated one from the Alexandria database"}, "values": {"mean_charges_e": {"Mn": -0.5, "Ga": -0.18, "Al": 1.21}, "mean_basin_volumes_Å3": {"Mn": 15.1, "Ga": 18.4, "Al": 10.5}}, "ground_state": {"method": "r²SCAN", "program": "our DFT code", "energy_above_hull_meV_per_atom": 83, "magnetic_order": "antiferromagnetic"}, "run_times": {"this_property": ["Our DFT code, r²SCAN single point with Bader charges (24 atoms, 216 k-points, spin-polarised): 87 s on 16 vCPUs (AMD EPYC)."]}}